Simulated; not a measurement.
{"formula": "Cr2(PO4)Br", "space_group": "P2_1/c", "property": "dielectric response", "method": {"name": "r²SCAN+U (U = 1 eV on Cr) finite displacements for the vibrations and the Born charges, by forces and Berry phases, and HSE06 perturbation theory for the electronic permittivity, at 0 K, in its magnetic order and averaged over that order's domains", "program": "dft", "known_error": "In our tests of this method on magnetic insulators in which HSE06 gave a value, most of them with a U, the electronic permittivity was typically 5% from the measured one (12 crystals, whose mean errors reached 10%), and the static one typically 7% (15, many measured at room temperature, whose mean errors reached 21%)."}, "notes": ["Perturbation theory here doesn't take r²SCAN with spin, so the electronic permittivity is HSE06's, on the same structure.", "The indices and the reflectance, at normal incidence, hold well below the gap and above the vibrations, and the polarisability is by Clausius and Mossotti's relation. A single permittivity is a mean over directions, and the single index and the reflectance follow from the mean electronic permittivity. The principal indices are listed lowest first, and the birefringence is their spread.", "Tensors have x along a and y in the plane of a and b, and a Born tensor is that of the atom at its site's listed position, with a row for each direction of the field. An element's sites are numbered in the structure's order.", "The listed frequencies are harmonic, at Γ and transverse, with each degenerate set given once. Stability away from Γ wasn't calculated.", "The remaining notes are on the crystal's structure and ground state.", "In our tests on oxides, the gap in r²SCAN with a U missed measured ones by 0.5 eV on average, and was about as often too wide as too narrow.", "r²SCAN+U can choose the wrong magnetic order, or give one to a crystal that really has none."], "values": {"static_permittivity": 9.96, "electronic_permittivity": 3.42, "ionic_permittivity": 6.54, "refractive_index": 1.85, "principal_refractive_indices": [1.799, 1.864, 1.886], "birefringence": 0.088, "reflectance_below_the_gap": 0.089, "electronic_polarisability_Å3_per_formula_unit": 12.4, "static_permittivity_tensor": [[5.66, 0, 0.31], [0, 6.11, 0], [0.31, 0, 18.1]], "electronic_permittivity_tensor": [[3.24, 0, 0.02], [0, 3.47, 0], [0.02, 0, 3.56]], "born_charges_e": [{"site": "Cr1", "mean": 2.23, "tensor": [[1.67, 0.32, -0.01], [0.38, 2.48, 0.14], [-0.15, 0.06, 2.52]]}, {"site": "Cr2", "mean": 2.3, "tensor": [[2.5, -0.19, -0.14], [-0.07, 2.52, -0.04], [-0.16, -0.1, 1.88]]}, {"site": "P", "mean": 3.92, "tensor": [[3.82, -0.2, -0.05], [-0.08, 3.95, -0.15], [0.11, -0.16, 3.99]]}, {"site": "O1", "mean": -1.82, "tensor": [[-2.24, 0.04, -0.44], [-0.04, -1.1, 0.05], [-0.46, 0.13, -2.1]]}, {"site": "O2", "mean": -1.85, "tensor": [[-1.14, -0.23, 0.44], [-0.27, -1.94, 0.39], [0.42, 0.5, -2.47]]}, {"site": "O3", "mean": -1.7, "tensor": [[-1.3, 0.25, -0.02], [0.19, -2.71, -0.14], [-0.04, -0.14, -1.11]]}, {"site": "O4", "mean": -1.97, "tensor": [[-2.61, 0.31, 0.38], [0.31, -2.03, -0.24], [0.39, -0.31, -1.27]]}, {"site": "Br", "mean": -1.1, "tensor": [[-0.7, -0.06, -0.16], [-0.11, -1.17, -0.04], [-0.11, 0.04, -1.45]]}], "infrared_active_frequencies_cm-1": [43, 62, 78, 90, 91, 101, 110, 123, 134, 137, 142, 152, 166, 179, 190, 212, 220, 241, 255, 271, 305, 316, 318, 382, 401, 405, 419, 423, 426, 538, 545, 564, 564, 605, 612, 624, 658, 923, 931, 956, 957, 973, 979, 1171, 1175], "permittivity_that_each_adds": [4.02, 0.0, 0.01, 0.0, 0.02, 0.0, 0.06, 0.03, 0.09, 0.07, 0.23, 0.02, 0.1, 0.0, 0.02, 0.02, 0.02, 0.2, 0.12, 0.0, 0.02, 0.03, 0.29, 0.03, 0.05, 0.02, 0.04, 0.18, 0.11, 0.01, 0.02, 0.02, 0.03, 0.08, 0.0, 0.06, 0.06, 0.02, 0.15, 0.1, 0.0, 0.02, 0.09, 0.09, 0.0], "other_optical_frequencies_cm-1": [33, 80, 80, 88, 92, 103, 113, 113, 133, 137, 147, 163, 163, 174, 175, 189, 205, 223, 230, 242, 247, 248, 270, 279, 314, 322, 374, 402, 410, 416, 434, 438, 503, 514, 560, 572, 599, 604, 635, 637, 940, 942, 961, 964, 1009, 1013, 1171, 1221], "highest_polar_longitudinal_frequency_cm-1": 1222}, "structure": {"cell": {"a": 6.405, "b": 11.63, "c": 6.228, "beta": 90.7}, "sites": [["Cr", "4e", 0.031, 0.103, 0.1529], ["Cr", "4e", 0.3569, 0.6125, 0.9952], ["P", "4e", 0.1435, 0.1284, 0.634], ["O", "4e", 0.0418, 0.6164, 0.0298], ["O", "4e", 0.0853, 0.0612, 0.8396], ["O", "4e", 0.189, 0.2519, 0.6813], ["O", "4e", 0.3346, 0.0665, 0.5311], ["Br", "4e", 0.3742, 0.6658, 0.5018]], "relaxed_in": "r²SCAN+U (U = 1 eV on Cr)", "starting_structure": "a calculated one from the Materials Project"}, "ground_state": {"method": "r²SCAN+U", "program": "dft", "energy_above_hull_meV_per_atom": 12, "magnetic_order": "antiferromagnetic"}, "notes_on_the_results": {"notes": ["Of the 6.54 that the ions add to the mean permittivity, 4.02 comes from the vibration at 43 cm⁻¹ (kinetic energy 70% Br and 21% Cr). The polar vibrations' mean frequency, weighted by what each adds and taken over inverse squares, is 54 cm⁻¹.", "The lowest optical vibration's kinetic energy is 97% Br, and the highest one's 61% O and 38% P.", "The structure's symmetry forbids piezoelectricity.", "For comparison, the crystal was relaxed again and calculated wholly in PBEsol, with a U of 2.8 eV on Cr. Its volume there is 0.7% smaller. Its gap on the k-mesh is then 2.01 eV. That gives a mean electronic permittivity of 3.89 and a static one of 11.1, with the lowest vibration at 32 cm⁻¹. That relaxation, and any run in PBEsol with phonons or Berry phases, count in this record's times, but not in its values."]}, "run_times": {"this_property": ["r²SCAN+U finite-difference Γ-point phonons with their ground state (64 atoms, 3×3×3 k-mesh, spin-polarised): 3.3 h on 16 vCPUs (Intel Xeon).", "r²SCAN+U single point with Berry-phase polarisation, 97 runs (64 atoms, 48 k-points, spin-polarised): 2.0 to 9.3 min each on 16 vCPUs, summing to 8.8 h.", "HSE06 single point (64 atoms, 4 k-points, spin-polarised): 36 min on 16 vCPUs (Intel Xeon).", "HSE06 DFPT permittivity and Born charges with their ground state (64 atoms, 4 k-points, further k-points of its own for the field's response, spin-polarised): 25 min on 32 vCPUs (Intel Xeon).", "PBEsol+U single point, 3 runs (64 atoms, spin-polarised): from 18 s (12 k-points) to 99 s (54 k-points) on 16 vCPUs, summing to 2.6 min.", "PBEsol+U search for the lowest filling of the orbitals (64 atoms, 4 k-points, spin-polarised, light settings): 71 s on 4 vCPUs (Intel Xeon).", "PBEsol+U relaxation (64 atoms, 12 k-points, spin-polarised, 6 steps): 98 s on 16 vCPUs (Intel Xeon).", "PBEsol+U single point with band energies, 3 runs (64 atoms, 54 k-points, spin-polarised): from 1.9 min (bands at 11 k-points) to 3.7 min (bands at 28 k-points) on 16 vCPUs (Intel Xeon), summing to 8.9 min.", "PBEsol+U DFPT Γ-point phonons, permittivity and Born charges with their ground state (64 atoms, 3×3×3 k-mesh, further k-points of its own for the field's response, spin-polarised): 52 min on 16 vCPUs (Intel Xeon).", "Together these used 234 vCPU-hours."]}}